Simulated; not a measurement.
{"formula": "LaPtO3", "space_group": "C2/m", "property": "relaxed structure and formation energy", "method": {"name": "r²SCAN", "program": "dft", "known_error": "On oxides and halides in our tests, it missed measured formation enthalpies by 0.07 eV per atom and volumes by 1% on average. Its competing phases and elements may have used any of our builds. Put on one zero, their energies agreed within 0.13 meV per atom in nine of ten, but about one magnetic run in fifty ended in another state."}, "notes": ["A learned potential took the relaxation's first steps, and DFT finished it. No distortion of lower symmetry was looked for, except any that an order of spins or orbitals brings, so the crystal may be unstable against one.", "The values with spin–orbit coupling rest on a further run, with no atom moved. All the others leave it out.", "The hull is built from a list of measured and predicted phases of these elements, in the same method. Most of those were relaxed by a learned potential and then loosely by DFT, which in a few left the potential's cell as it was.", "In our tests the cohesive energies of 22 transition metals missed by 0.4 eV per atom on average, and a compound carries its elements' errors in proportion.", "A label such as Pt1 counts that element's sites, in the structure's order.", "The formation energy is relative to double hcp La, fcc Pt and O₂ molecules.", "In our tests on compounds of Rh, Ir, Pd, Pt or Au with oxygen or a halogen, the gap in r²SCAN was typically 30 to 50% narrower than HSE06's, which may itself be too wide."], "structure": {"cell": {"a": 10.749, "b": 5.36, "c": 5.025, "beta": 109.89}, "sites": [["La", "4i", 0.2314, 0, 0.7198], ["Pt", "2a", 0, 0, 0], ["Pt", "2d", 0, 0.5, 0.5], ["O", "4i", 0.3107, 0, 0.2221], ["O", "8j", 0.0835, 0.2471, 0.3115]], "relaxed_in": "r²SCAN", "before_relaxation": {"source": "a calculated one from the Alexandria database", "space_group": "C2/m", "cell": {"a": 10.881, "b": 5.407, "c": 5.067, "beta": 110.39}, "sites": [["La", "4i", 0.2333, 0, 0.7212], ["Pt", "2a", 0, 0, 0], ["Pt", "2d", 0, 0.5, 0.5], ["O", "4i", 0.3099, 0, 0.2178], ["O", "8j", 0.0854, 0.2467, 0.3136]]}}, "values": {"formation_energy_eV_per_atom": -2.188, "energy_above_hull_meV_per_atom": 52, "cohesive_energy_eV_per_atom": 5.81, "band_gap_eV": 1.19, "gap_is_direct": true, "least_direct_gap_eV": 1.19, "density_g_per_cm3": 9.32, "volume_Å3_per_atom": 13.61, "magnetic_order": "none", "formation_energy_with_spin_orbit_eV_per_atom": -2.194, "band_gap_with_spin_orbit_eV": 1.21, "least_direct_gap_with_spin_orbit_eV": 1.21, "dimensions_of_bonding": 3, "is_polar": false, "nearest_neighbours_Å": {"Pt–O": 2.01, "La–O": 2.37}, "neighbours": {"La": "8 O at 2.37 to 2.90 Å and 1 Pt at 3.25 Å [2 more O at 3.59 Å]", "Pt1": "4 O at 2.01 Å and 2 La at 3.25 Å [PtO₄ square, angles 82 to 98°]", "Pt2": "6 O (4 at 2.03 and 2 at 2.04 Å) [PtO₆ octahedron, angles 80 to 100°]", "O1": "1 Pt at 2.04 Å and 4 La (1 at 2.37, 2 at 2.75 and 1 at 2.90 Å)", "O2": "2 Pt at 2.01 and 2.03 Å (131° apart) and 2 La at 2.46 and 2.50 Å"}, "shortest_distances_of_other_pairs_Å": {"La–La": 3.58, "Pt–Pt": 3.67}, "lowest_mixture_of_other_formulas": [{"formula": "La2Pt2O5", "space_group": "P4_2/m", "share_of_atoms": 0.514, "formation_energy_eV_per_atom": -2.38, "structure_is_by_analogy": true}, {"formula": "La3Pt3O11", "space_group": "Pn-3", "share_of_atoms": 0.486, "formation_energy_eV_per_atom": -2.091, "structure_is_from": "the Materials Project"}], "energy_above_that_mixture_meV_per_atom": 52}, "notes_on_the_results": {"notes": ["Through its 8 O, La shares faces with 2 La and 1 Pt, edges with 2 La and 3 Pt, and corners with 4 La and 3 Pt. Through its 4 O, Pt1 shares edges with 2 La, and corners with 4 La and 4 Pt (Pt–O–Pt 131°). Through its 6 O, Pt2 shares faces with 2 La, edges with 4 La, and corners with 2 La and 4 Pt (Pt–O–Pt 131°).", "Another structure of this formula, one from Alexandria in space group Pbcm, lies 3 meV per atom above the crystal, which counts as a tie, and its volume is about 10% larger.", "No moments survive from a start with parallel spins.", "The band gap is direct, at Γ."]}, "run_times": {"relaxation_and_ground_state": ["The learned potential PET-MAD, first guess at the structure, which DFT may not use (10 atoms): 13 s on 4 vCPUs (AMD EPYC).", "r²SCAN single point, 3 runs (10 atoms): from 7 s (48 k-points) to 15 s (300 k-points) on 4 vCPUs (AMD EPYC), summing to 35 s.", "r²SCAN relaxation (10 atoms, 75 k-points, 5 steps): 14 s on 4 vCPUs (AMD EPYC).", "r²SCAN single point with band energies, 2 runs (10 atoms, 72 k-points): 7 s (bands at 5 k-points) and 15 s (bands at 112 k-points) on 4 vCPUs (AMD EPYC).", "r²SCAN+SOC single point with band energies (10 atoms, 48 k-points, bands at 9 k-points): 7 s on 16 vCPUs (AMD EPYC).", "Together these used 7.5 vCPU-minutes."]}}